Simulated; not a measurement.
{"formula": "Na2U3Se8", "space_group": "C2/m", "property": "magnetic ground state among collinear orders", "method": {"name": "r²SCAN+rVV10", "program": "dft", "known_error": "On compounds of Ce, Yb and the actinides in our tests, it told rightly whether a magnet has a net moment or is an antiferromagnet in 29 of 41, and gave moments to 30 of 43 that have no magnetic order. Its competing phases and elements may have used any of our builds. Put on one zero, their energies agreed within 0.13 meV per atom in nine of ten, but about one magnetic run in fifty ended in another state."}, "notes": ["The moments are spins alone, and a site's is that within a sphere whose radius is about 0.4 of its atom's shortest bond.", "A label such as U1 counts that element's sites, in the structure's order.", "The values with spin–orbit coupling rest on a further run, with no atom moved and the spins started along c. All the others leave it out. A small change in an actinide's spin doesn't show that the coupling matters little.", "A partly filled 5f shell has several states in r²SCAN, and a calculation can end in one that is up to 0.1 eV per atom above the lowest, with another gap and another ranking of the magnetic orders.", "The moments on uranium are the spins alone, without the orbital moment, which opposes the spin and is usually as large or larger. The real moments on uranium, and their order, may be quite different, or they may vanish.", "r²SCAN puts the filled 5f levels of uranium too high and the empty ones too low, so the real gap may be much wider than r²SCAN's."], "caution": "Some of these results are doubtful; see the notes after them.", "structure": {"cell": {"a": 14.121, "b": 8.316, "c": 7.11, "beta": 107.31}, "sites": [["Na", "4i", 0.2713, 0, 0.8564], ["U", "2a", 0, 0, 0], ["U", "4h", 0, 0.2585, 0.5], ["Se", "4i", 0.1107, 0, 0.397], ["Se", "4i", 0.3832, 0, 0.5644], ["Se", "8j", 0.1108, 0.2326, 0.8935]], "relaxed_in": "r²SCAN+rVV10", "starting_structure": "a calculated one from the Alexandria database"}, "values": {"magnetic_order": "ferrimagnetic", "kind_of_order_is_decided_in_this_method": false, "net_moment_μB_per_formula_unit": 2.0, "magnetisation_T": 0.058, "site_moments_μB": {"U1": -1.36, "U2": 1.68, "Se1": -0.03, "Se2": -0.09}, "with_spin_orbit": {"sizes_of_spin_moments_μB": {"U": {"from": 1.23, "to": 1.53}}, "net_spin_moment_μB_per_formula_unit": 1.86}, "without_it_on_the_same_k_points": {"sizes_of_spin_moments_μB": {"U": {"from": 1.36, "to": 1.68}}, "net_spin_moment_μB_per_formula_unit": 2.0}, "list_of_orders": [{"order": "the ground state's order (spins opposed in none of the U2–U2 pairs at 3.96 Å, all of the U1–U2 pairs at 4.14 Å and none of the U2–U2 pairs at 7.11 Å)", "energy_meV_per_magnetic_atom": -15.5}, {"order": "spins opposed in none of the U2–U2 pairs at 3.96 Å, half of the U1–U2 pairs at 4.14 Å and none of the U2–U2 pairs at 7.11 Å", "energy_meV_per_magnetic_atom": -14.5}, {"order": "spins opposed in none of the U2–U2 pairs at 3.96 Å, all of the U1–U2 pairs at 4.14 Å and all of the U2–U2 pairs at 7.11 Å", "energy_meV_per_magnetic_atom": -14.4}, {"order": "parallel spins", "energy_meV_per_magnetic_atom": 0}, {"order": "spins opposed in all of the U2–U2 pairs at 3.96 Å, all of the U1–U2 pairs at 4.14 Å and half of the U2–U2 pairs at 7.11 Å", "energy_meV_per_magnetic_atom": 0.7}]}, "ground_state": {"method": "r²SCAN+rVV10", "program": "dft", "energy_above_hull_meV_per_atom": 86}, "notes_on_the_results": {"notes": ["By their coarse meshes of k-points, the list's energies can be several meV off.", "The magnetic order is undecided, since the lowest states are too close to rank with confidence. One of them has opposed spins and no net moment, and the values are for another. Spins are parallel out to 4.02 Å, and opposed in all of the U1–U2 pairs at 4.15 Å and in none of the U2–U2 pairs at 4.30 Å.", "This is the lowest state found from 14 collinear starts. The list's distances and energies, per U, are from rougher runs with fewer k-points, on the structure to which parallel spins first relaxed. With the two compared states relaxed and with the full k-points, this state lies 8.4 meV per U below parallel spins. The list leaves out further states, from −14.2 up."]}}